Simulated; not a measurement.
{"formula": "LaVB4", "space_group": "P6/mmm", "property": "electric field gradients and quadrupole couplings", "method": {"name": "r²SCAN", "program": "dft", "known_error": "In our tests on 74 crystals, 83 quadrupole couplings of various elements lay typically 10% from the measured ones, and within 25% four times in five, though small ones can be far off."}, "notes": ["The gradients are for atoms at rest. Vzz is the tensor's principal value of largest size. A coupling is the size of eQVzz/h, for the isotope's tabulated quadrupole moment Q (Stone, IAEA, INDC(NDS)-0833, 2021)."], "caution": "Some of these results are doubtful; see the notes after them.", "structure": {"cell": {"a": 3.08, "c": 7.611}, "sites": [["La", "1a", 0, 0, 0], ["V", "1b", 0, 0, 0.5], ["B", "4h", "1/3", "2/3", 0.3024]], "relaxed_in": "r²SCAN", "starting_structure": "a calculated one from the Open Quantum Materials Database"}, "values": {"sites": {"La": {"Vzz_1e21_V_per_m2": -27.6, "asymmetry": 0.0, "isotope": "139La", "quadrupole_coupling_size_MHz": 138, "highest_NQR_line_MHz": 29.5}, "V": {"Vzz_1e21_V_per_m2": -0.71, "asymmetry": 0.0, "isotope": "51V", "quadrupole_coupling_size_MHz": 0.894, "highest_NQR_line_MHz": 0.192}, "B": {"Vzz_1e21_V_per_m2": 0.39, "asymmetry": 0.0, "Vzz_axis": "along c", "isotope": "11B", "quadrupole_coupling_size_MHz": 0.385, "highest_NQR_line_MHz": 0.193}}}, "ground_state": {"method": "r²SCAN", "program": "dft", "energy_above_hull_meV_per_atom": 149, "magnetic_order": "none"}, "notes_on_the_results": {"notes": ["By Löwdin's projections, B's p orbital along the axis of Vzz holds 0.85 electrons, and the two across it 0.85 each on average. These counts move charge from anions to cations, so they compare only between sites with like neighbours, and to about 0.03 electron. In our tests an imbalance of under 0.2 electron followed the gradient poorly.", "At La and V, a coarser mesh of k-points may change the gradient by up to a quarter, or by 0.04 × 10²¹ V/m² where it is small.", "The remaining notes are on the crystal's structure and ground state.", "Another structure of this formula, one built by analogy with a form of GdVB₄, in space group Pbam, lies 22 meV per atom below the crystal."]}, "run_times": {"this_property": ["r²SCAN single point with electric field gradients, 2 runs (6 atoms): 16 s (3,969 k-points) and 23 s (7,436 k-points) on 4 vCPUs (Intel Xeon).", "r²SCAN single point (6 atoms, 1,792 k-points): 11 s on 4 vCPUs (Intel Xeon).", "Together these used 3.3 vCPU-minutes."]}}